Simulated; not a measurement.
{"series": "Core levels after a step on bare Cu(111): CoCp(CO)₂ loses one CO after another, the first as it arrives from the gas", "what_changes": "the number of ligands already lost", "about": "These values are gathered from the members' own records, and the series may have further members that aren't given here. A pair of members is compared in the methods that have both. The methods disagree on it if two put it in opposite orders, each by more than any stated margin, and it's otherwise too close to tell if one is within that margin. Signs are counted likewise. A percentage is null where the mean size is within the margin. Agreement between methods doesn't show that they're right.", "quantities": [{"quantity": "Co 2p3/2 binding energy from the Fermi level, in eV", "methods_and_checks": ["Plane-wave PAW DFT in VASP 6.6.1, as the difference of total energies with and without a core hole, corrected on a surface for the hole's periodic images. Each functional takes the same structure, which r²SCAN+rVV10 in our DFT code relaxed, mostly from a learned potential's proposal. Each element's binding energies are tied to one measured line, so the functionals' agreement on their size shows little, and it's their changes between members that test them. The runs have a frozen core, and on our test molecules r²SCAN's 2p shifts of Al, Si, P and S were on average 6 to 7% larger than all-electron PySCF's, by up to 0.6 eV, and some metals' were off by as large a share or more. A small shift whose initial- and final-state parts nearly cancel can be off by a larger one. A member with unlike atoms of an element gives the sort that its note names. Unless the quantity names an element, that atom can be of another element from one member to the next, as the one that binds comes first. Outside metals each face has its own zero, its vacuum level, so a change of binding energy between faces includes that of their potentials, and spectra wouldn't show it as it stands. Members can differ in their site and coverage, and their own records have the known errors."], "members": [{"member": "0", "note": "2p3/2 of Co in C6H5CoO, bonded to 6 C, and to 3 Cu of the surface; its own record has a doubt; its sort is unchecked against measurements", "r²SCAN": 778.54, "RPBE": 778.57, "PBEsol": 778.6}, {"member": "1", "note": "2p3/2 of Co in C5H5Co, bonded to 5 C, and to 3 Cu of the surface; its own record has a doubt; its sort is unchecked against measurements", "r²SCAN": 777.97, "RPBE": 777.75, "PBEsol": 777.78}], "agreement": {"margin": 0.1, "all methods": {"on_each_member's_sign": {"agree": 2, "disagree": 0}, "on_each_pair's_order": {"agree": 1, "disagree": 0}}, "RPBE against r²SCAN": {"on_each_member's_sign": {"agree": 2, "disagree": 0}, "on_each_pair's_order": {"agree": 1, "disagree": 0}, "mean_difference": -0.095, "mean_absolute_difference_as_percent_of_the_mean_size": 0.0, "mean_absolute_difference_in_changes_between_members_as_percent_of_their_mean_size": 43.9}, "PBEsol against r²SCAN": {"on_each_member's_sign": {"agree": 2, "disagree": 0}, "on_each_pair's_order": {"agree": 1, "disagree": 0}, "mean_difference": -0.065, "mean_absolute_difference_as_percent_of_the_mean_size": 0.0, "mean_absolute_difference_in_changes_between_members_as_percent_of_their_mean_size": 43.9}}}, {"quantity": "C 1s binding energy from the Fermi level, in eV", "methods_and_checks": ["Plane-wave PAW DFT in VASP 6.6.1, as the difference of total energies with and without a core hole, corrected on a surface for the hole's periodic images. Each functional takes the same structure, which r²SCAN+rVV10 in our DFT code relaxed, mostly from a learned potential's proposal. Each element's binding energies are tied to one measured line, so the functionals' agreement on their size shows little, and it's their changes between members that test them. The runs have a frozen core, and on our test molecules r²SCAN's 2p shifts of Al, Si, P and S were on average 6 to 7% larger than all-electron PySCF's, by up to 0.6 eV, and some metals' were off by as large a share or more. A small shift whose initial- and final-state parts nearly cancel can be off by a larger one. A member with unlike atoms of an element gives the sort that its note names. Unless the quantity names an element, that atom can be of another element from one member to the next, as the one that binds comes first. Outside metals each face has its own zero, its vacuum level, so a change of binding energy between faces includes that of their potentials, and spectra wouldn't show it as it stands. Members can differ in their site and coverage, and their own records have the known errors."], "members": [{"member": "0", "note": "1s of C in CO, bonded to O, and to 3 Cu of the surface; its own record has a doubt; its sort is unchecked against measurements", "r²SCAN": 285.65, "RPBE": 285.56, "PBEsol": 285.79}, {"member": "1", "note": "1s of C in CO, bonded to O, and to 3 Cu of the surface; its sort is unchecked against measurements", "r²SCAN": 285.62, "RPBE": 285.53, "PBEsol": 285.77}], "agreement": {"margin": 0.1, "all methods": {"on_each_member's_sign": {"agree": 2, "disagree": 0}, "on_each_pair's_order": {"agree": 0, "disagree": 0, "too_close_to_tell": 1}}, "RPBE against r²SCAN": {"on_each_member's_sign": {"agree": 2, "disagree": 0}, "on_each_pair's_order": {"agree": 0, "disagree": 0, "too_close_to_tell": 1}, "mean_difference": -0.09, "mean_absolute_difference_as_percent_of_the_mean_size": 0.0, "mean_absolute_difference_in_changes_between_members_as_percent_of_their_mean_size": null}, "PBEsol against r²SCAN": {"on_each_member's_sign": {"agree": 2, "disagree": 0}, "on_each_pair's_order": {"agree": 0, "disagree": 0, "too_close_to_tell": 1}, "mean_difference": 0.145, "mean_absolute_difference_as_percent_of_the_mean_size": 0.1, "mean_absolute_difference_in_changes_between_members_as_percent_of_their_mean_size": null}}}, {"quantity": "O 1s binding energy from the Fermi level, in eV", "methods_and_checks": ["Plane-wave PAW DFT in VASP 6.6.1, as the difference of total energies with and without a core hole, corrected on a surface for the hole's periodic images. Each functional takes the same structure, which r²SCAN+rVV10 in our DFT code relaxed, mostly from a learned potential's proposal. Each element's binding energies are tied to one measured line, so the functionals' agreement on their size shows little, and it's their changes between members that test them. The runs have a frozen core, and on our test molecules r²SCAN's 2p shifts of Al, Si, P and S were on average 6 to 7% larger than all-electron PySCF's, by up to 0.6 eV, and some metals' were off by as large a share or more. A small shift whose initial- and final-state parts nearly cancel can be off by a larger one. A member with unlike atoms of an element gives the sort that its note names. Unless the quantity names an element, that atom can be of another element from one member to the next, as the one that binds comes first. Outside metals each face has its own zero, its vacuum level, so a change of binding energy between faces includes that of their potentials, and spectra wouldn't show it as it stands. Members can differ in their site and coverage, and their own records have the known errors."], "members": [{"member": "0", "note": "1s of O in C6H5CoO, bonded to C; its own record has a doubt; its sort is unchecked against measurements", "r²SCAN": 531.56, "RPBE": 531.53, "PBEsol": 531.62}, {"member": "1", "note": "1s of O in CO, bonded to C; its sort is unchecked against measurements", "r²SCAN": 531.35, "RPBE": 531.34, "PBEsol": 531.45}], "agreement": {"margin": 0.1, "all methods": {"on_each_member's_sign": {"agree": 2, "disagree": 0}, "on_each_pair's_order": {"agree": 1, "disagree": 0}}, "RPBE against r²SCAN": {"on_each_member's_sign": {"agree": 2, "disagree": 0}, "on_each_pair's_order": {"agree": 1, "disagree": 0}, "mean_difference": -0.02, "mean_absolute_difference_as_percent_of_the_mean_size": 0.0, "mean_absolute_difference_in_changes_between_members_as_percent_of_their_mean_size": 9.5}, "PBEsol against r²SCAN": {"on_each_member's_sign": {"agree": 2, "disagree": 0}, "on_each_pair's_order": {"agree": 1, "disagree": 0}, "mean_difference": 0.08, "mean_absolute_difference_as_percent_of_the_mean_size": 0.0, "mean_absolute_difference_in_changes_between_members_as_percent_of_their_mean_size": 19.0}}}, {"quantity": "shift from the substrate's own line, of a surface atom that the species has changed, in eV", "methods_and_checks": ["Plane-wave PAW DFT in VASP 6.6.1, as the difference of total energies with and without a core hole, corrected on a surface for the hole's periodic images. Each functional takes the same structure, which r²SCAN+rVV10 in our DFT code relaxed, mostly from a learned potential's proposal. Each element's binding energies are tied to one measured line, so the functionals' agreement on their size shows little, and it's their changes between members that test them. The runs have a frozen core, and on our test molecules r²SCAN's 2p shifts of Al, Si, P and S were on average 6 to 7% larger than all-electron PySCF's, by up to 0.6 eV, and some metals' were off by as large a share or more. A small shift whose initial- and final-state parts nearly cancel can be off by a larger one. A member with unlike atoms of an element gives the sort that its note names. Unless the quantity names an element, that atom can be of another element from one member to the next, as the one that binds comes first. Outside metals each face has its own zero, its vacuum level, so a change of binding energy between faces includes that of their potentials, and spectra wouldn't show it as it stands. Members can differ in their site and coverage, and their own records have the known errors."], "members": [{"member": "0", "note": "2p3/2 of surface Cu bonded to 9 Cu, and to C of the species; its own record has a doubt; its sort is unchecked against measurements", "r²SCAN": 0.21, "RPBE": 0.21, "PBEsol": 0.21}, {"member": "1", "note": "2p3/2 of surface Cu bonded to 9 Cu, and to C of the species; its sort is unchecked against measurements", "r²SCAN": 0.23, "RPBE": 0.21, "PBEsol": 0.21}], "agreement": {"margin": 0.1, "all methods": {"on_each_member's_sign": {"agree": 2, "disagree": 0}, "on_each_pair's_order": {"agree": 0, "disagree": 0, "too_close_to_tell": 1}}, "RPBE against r²SCAN": {"on_each_member's_sign": {"agree": 2, "disagree": 0}, "on_each_pair's_order": {"agree": 0, "disagree": 0, "too_close_to_tell": 1}, "mean_difference": -0.01, "mean_absolute_difference_as_percent_of_the_mean_size": 4.5, "mean_absolute_difference_in_changes_between_members_as_percent_of_their_mean_size": null}, "PBEsol against r²SCAN": {"on_each_member's_sign": {"agree": 2, "disagree": 0}, "on_each_pair's_order": {"agree": 0, "disagree": 0, "too_close_to_tell": 1}, "mean_difference": -0.01, "mean_absolute_difference_as_percent_of_the_mean_size": 4.5, "mean_absolute_difference_in_changes_between_members_as_percent_of_their_mean_size": null}}}]}